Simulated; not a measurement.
{"formula": "Rb2Hg2PdBr4Cl4", "space_group": "C2/m", "property": "orbital make-up of the electronic states", "method": {"name": "r²SCAN+rVV10, with Löwdin's projections of the states", "program": "our DFT code", "known_error": "In our tests on 61 crystals, our DFT code and VASP agreed within 0.05 eV on a centre and 1 point on a share nine times in ten, but another choice of orbitals often changes a share by 10 to 60% of itself, and typically moves a centre by 0.1 eV, or by 0.3 for an early metal's d and 0.7 for a metal's p."}, "notes": ["Our DFT code projects the states on free atoms' orbitals, made orthogonal by Löwdin's method, and our own script averages over energy, so counts and shares are approximate.", "A shell's centre is the mean energy of the middle 80% of its filled states, over all its element's atoms, and its marks are the means around their 10% and 90% points. Its count includes its share of the bonds, so a formally empty shell has one too.", "Energies are from the valence-band top, and states are counted down to −12 eV, or −17 for Rb 4p, Hg 5d, Br 4p and Cl 3p. A shell may have gaps between its marks, so its centre is a mean and needn't be a level. Weight in a distant band can pull a mark far out, and the centre too.", "The shares of the highest filled and the lowest empty state are means over any states that are degenerate with them. Those within 0.3 eV can differ, since a flatter band nearby can outweigh that state.", "The rest of the states lies in shells that aren't named, such as most elements' outer s, or in no orbital, as between the atoms. Most metals' empty p shells aren't projected on, so their neighbours' counts and shares take in part of that weight.", "These states are calculated without spin–orbit coupling, which would split Br 4p, Hg 5d and Rb 4p.", "The remaining notes are on the crystal's structure and ground state.", "In our tests on compounds of Rh, Ir, Pd, Pt or Au with oxygen or a halogen, the gap in r²SCAN+rVV10 was typically 30 to 50% narrower than HSE06's, which may itself be too wide."], "structure": {"cell": {"a": 11.681, "b": 6.802, "c": 9.956, "beta": 109.31}, "sites": [["Rb", "4i", 0.3905, 0, 0.1573], ["Hg", "4i", 0.1304, 0, 0.3967], ["Pd", "2a", 0, 0, 0], ["Br", "4i", 0.094, 0, 0.702], ["Br", "4i", 0.3539, 0, 0.5041], ["Cl", "8j", 0.1303, 0.2382, 0.1332]], "relaxed_in": "r²SCAN+rVV10", "starting_structure": "a calculated one from the Open Quantum Materials Database"}, "values": {"filled_shells": {"Rb 4p": {"electrons_per_atom": 6.0, "centre_eV": -9.48, "lower_mark_eV": -9.5, "upper_mark_eV": -9.4}, "Hg 5d": {"electrons_per_atom": 9.9, "centre_eV": -6.22, "lower_mark_eV": -6.9, "upper_mark_eV": -5.1}, "Pd 4d": {"electrons_per_atom": 8.8, "centre_eV": -1.51, "lower_mark_eV": -4.3, "upper_mark_eV": -0.1}, "Br 4p": {"electrons_per_atom": 5.5, "centre_eV": -2.15, "lower_mark_eV": -4.5, "upper_mark_eV": -1.2}, "Cl 3p": {"electrons_per_atom": 5.5, "centre_eV": -2.39, "lower_mark_eV": -4.3, "upper_mark_eV": -0.7}}, "shares_within_0.3_eV_of_the_valence_band_top_percent": {"Pd 4d": 61, "Cl 3p": 25, "Br 4p": 11, "Hg 5d": 1, "the rest": 4}, "shares_within_0.3_eV_of_the_conduction_band_bottom_percent": {"Cl 3p": 43, "Pd 4d": 42, "Br 4p": 3, "the rest": 12}, "shares_of_the_highest_filled_state_percent": {"Pd 4d": 57, "Br 4p": 19, "Cl 3p": 15, "Hg 5d": 2, "the rest": 6}, "shares_of_the_lowest_empty_state_percent": {"Pd 4d": 42, "Cl 3p": 41, "Br 4p": 4, "the rest": 14}}, "ground_state": {"method": "r²SCAN+rVV10", "program": "our DFT code", "energy_above_hull_meV_per_atom": 0, "magnetic_order": "none"}, "notes_on_the_results": {"notes": ["The highest energy at which Rb 4p holds most of the states is −9.36 eV, and the next band begins 2.25 eV above that."]}, "run_times": {"this_property": ["Our DFT code, r²SCAN+rVV10 single point with density of states (13 atoms, 75 k-points, 600-point k-mesh for the density of states): 46 s on 16 vCPUs (Intel Xeon)."]}}